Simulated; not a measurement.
{"formula": "SrIn4Ga2", "space_group": "Cmmm", "property": "Bader charges", "method": {"name": "r²SCAN, with Bader's analysis of the density", "program": "our DFT code", "known_error": "In our tests on over 100 crystals, our DFT code's and VASP's mean charges of an element differed by 0.01 e in the median, and by about 0.3 e at most, in perchlorates, where our DFT code's match a calculation with all the electrons."}, "notes": ["A Bader charge is not an oxidation state: in a salt it's usually smaller, and in an alloy it also counts how the atoms share the space.", "Our own script averages the atoms' charges, and gives any maximum of the density on a bond between two like atoms of a non-metal or metalloid to those atoms.", "Electrons between the atoms, as in an electride, count as an atom's unless the density has a maximum there."], "values": {"mean_charges_e": {"Sr": 1.4, "In": -0.08, "Ga": -0.55}, "mean_basin_volumes_Å3": {"Sr": 21.7, "In": 26.4, "Ga": 25.7}}, "structure": {"cell": {"a": 4.722, "b": 16.112, "c": 4.694}, "sites": [["Sr", "2a", 0, 0, 0], ["In", "4i", 0, 0.3163, 0], ["In", "4j", 0, 0.1775, 0.5], ["Ga", "4j", 0, 0.4223, 0.5]], "relaxed_in": "r²SCAN", "starting_structure": "a calculated one from the Alexandria database"}, "ground_state": {"method": "r²SCAN", "program": "our DFT code", "energy_above_hull_meV_per_atom": 83, "magnetic_order": "none"}, "run_times": {"this_property": ["Our DFT code, r²SCAN single point with Bader charges (7 atoms, 480 k-points): 15 s on 4 vCPUs (AMD EPYC)."]}}